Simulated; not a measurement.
{"formula": "Mo3Sb7", "space_group": "Im-3m", "property": "the elastic constants, and the bulk, shear and Young's moduli, in a hybrid", "method": {"name": "small strains in a hybrid, starting from the crystal as relaxed in PBE0", "program": "dft", "run_in": "PBE0", "as_run": ["The DFT code strained the relaxed crystal in PBE0. Its stresses are corrected for a coarse k-mesh by runs of r²SCAN. r²SCAN has next to no gap there, so a second coarse mesh checks that correction. With unscreened exchange a metal's shear constants may be further off."], "in_general": "The crystal is strained slightly along each independent direction, in the hybrid that relaxed it and its own magnetic order. Each cell's atoms are relaxed on a coarse k-mesh, and r²SCAN's change of stress on a fine one corrects for that, except in a magnetic or correlated insulator, or where a strain nearly closes r²SCAN's gap. The moduli are Hill's means at 0 K. The DFT code relaxes the crystal and each strained cell's atoms, and gives the stresses. Our own scripts combine them and fit the constants.", "caveats": ["Those differ slightly, which adds to the error of any difference between the runs, and can by itself fail a check."]}, "caution": "Some of these results are doubtful; see the notes after them.", "structure": {"cell": {"a": 9.541}, "sites": [["Mo", "12e", 0.3417, 0, 0], ["Sb", "12d", 0.25, 0, 0.5], ["Sb", "16f", 0.1598, 0.1598, 0.1598]], "relaxed_in": "PBE0", "starting_structure": "a calculated one from the Alexandria database"}, "values": {"bulk_modulus_in_GPa": 130, "shear_modulus_in_GPa": 47, "Young's_modulus_in_GPa": 125}, "notes_on_the_results": {"notes": ["The DFT code strained the relaxed crystal in PBE0. Its stresses are corrected for a coarse k-mesh by runs of r²SCAN. r²SCAN has next to no gap there, so a second coarse mesh checks that correction. With unscreened exchange a metal's shear constants may be further off.", "Elastic constants in GPa (atoms relaxed under strains of about 2%): C₁₁ = 163, C₁₂ = 114, C₄₄ = 71.5.", "A polycrystal, by Hill's mean: bulk modulus 130 GPa, shear modulus 46.5 GPa, Young's modulus 125 GPa, Poisson's ratio 0.34.", "A strain moves atoms by up to 0.12 Å, so a constant may depend on the strain's size.", "With 27 k-points on the coarse mesh in place of 8, the bulk and shear moduli are 132 and 47.4 GPa, and single strains' stiffnesses move by up to 6%.", "Held at PBE0's lattice and not its own, and with its atoms relaxed, r²SCAN gives a bulk modulus of 130 GPa and a shear modulus of 59.6 GPa."], "on_the_method": {"caveats": ["With 27 k-points on the coarse mesh in place of 8, the bulk and shear moduli are 132 and 47.4 GPa, and single strains' stiffnesses move by up to 6%."]}}, "run_times": {"this_calculation": ["r²SCAN relaxation in a fixed cell for the elastic constants, 3 runs (20 atoms, 7×7×7 k-mesh): from 57 s (5 steps) to 2.4 min (8 steps) on 16 vCPUs, summing to 5.2 min.", "PBE0 relaxation in a fixed cell for the elastic constants, 2 runs (20 atoms, 2×2×2 k-mesh): 10 min (11 steps) and 13 min (8 steps) on 16 vCPUs.", "r²SCAN single point for the elastic constants, 4 runs (20 atoms): from 7 s (2×2×2 k-mesh) to 10 s (3×3×3 k-mesh) on 4 vCPUs (AMD EPYC), summing to 34 s.", "r²SCAN single point for the elastic constants, 2 runs (20 atoms, 7×7×7 k-mesh): 18 to 20 s each on 16 vCPUs (AMD EPYC).", "PBE0 single point for the elastic constants, 2 runs (20 atoms, 3×3×3 k-mesh): 2.8 to 5.7 min each on 16 vCPUs.", "Together these used 10 vCPU-hours."]}}